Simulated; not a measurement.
{"formula": "Al4SnO7", "space_group": "Pmn2_1", "property": "dielectric response", "method": {"name": "r²SCAN perturbation theory, at 0 K", "program": "dft", "known_error": "In our tests against measurements, in r²SCAN, electronic permittivities of main-group and closed-shell compounds were typically 4% too high (65 crystals), and static ones under 20 were 4% off (85, mostly measured at room temperature)."}, "notes": ["The indices and the reflectance, at normal incidence, hold well below the gap and above the vibrations, and the polarisability is by Clausius and Mossotti's relation. A single permittivity is a mean over directions, and the single index and the reflectance follow from the mean electronic permittivity. The principal indices are listed lowest first, and the birefringence is their spread.", "Tensors have x along a and y in the plane of a and b, and a Born tensor is that of the atom at its site's listed position, with a row for each direction of the field. An element's sites are numbered in the structure's order.", "The listed frequencies are harmonic, at Γ and transverse, with each degenerate set given once. Stability away from Γ wasn't calculated.", "The static permittivity is for a cell that keeps its shape, so it leaves out any part from a piezoelectric strain.", "The values leave out spin–orbit coupling.", "The remaining notes are on the crystal's structure and ground state.", "The gap in r²SCAN is typically 20 to 30% too narrow, by our tests."], "structure": {"cell": {"a": 12.64, "b": 5.177, "c": 4.966}, "sites": [["Al", "4b", 0.1207, 0.1699, 0], ["Al", "4b", 0.2443, 0.6732, 0.0139], ["Sn", "2a", 0, 0.6663, 0.3401], ["O", "2a", 0, 0.3104, 0.1005], ["O", "4b", 0.1237, 0.8375, 0.0835], ["O", "4b", 0.1479, 0.1957, 0.6646], ["O", "4b", 0.2199, 0.3643, 0.1676]], "relaxed_in": "r²SCAN", "starting_structure": "a calculated one from the Alexandria database"}, "values": {"static_permittivity": 7.12, "electronic_permittivity": 3.04, "ionic_permittivity": 4.08, "refractive_index": 1.74, "principal_refractive_indices": [1.713, 1.758, 1.761], "birefringence": 0.047, "reflectance_below_the_gap": 0.074, "electronic_polarisability_Å3_per_formula_unit": 15.7, "static_permittivity_tensor": [[7.19, 0, 0], [0, 8.48, 0], [0, 0, 5.69]], "electronic_permittivity_tensor": [[3.1, 0, 0], [0, 3.09, 0], [0, 0, 2.94]], "born_charges_e": [{"site": "Al1", "mean": 2.66, "tensor": [[2.47, 0.25, -0.16], [-0.22, 2.9, -0.01], [-0.13, -0.06, 2.61]]}, {"site": "Al2", "mean": 2.68, "tensor": [[2.95, -0.16, -0.16], [0, 2.41, 0.06], [-0.15, 0.15, 2.67]]}, {"site": "Sn", "mean": 2.6, "tensor": [[2.64, 0, 0], [0, 2.8, -0.09], [0, -0.06, 2.36]]}, {"site": "O1", "mean": -1.91, "tensor": [[-1.89, 0, 0], [0, -2.36, -0.8], [0, -0.58, -1.5]]}, {"site": "O2", "mean": -1.97, "tensor": [[-2.27, -0.18, 0.73], [-0.13, -2.09, 0.46], [0.59, 0.31, -1.55]]}, {"site": "O3", "mean": -1.84, "tensor": [[-1.78, -0.14, 0.31], [-0.06, -1.62, 0.18], [0.17, 0.23, -2.11]]}, {"site": "O4", "mean": -1.87, "tensor": [[-1.74, -0.25, -0.28], [-0.25, -1.82, 0.05], [-0.22, 0.11, -2.06]]}], "infrared_active_frequencies_cm-1": [87, 95, 98, 129, 131, 142, 151, 157, 170, 186, 191, 219, 224, 227, 282, 291, 297, 310, 315, 344, 348, 381, 383, 396, 425, 432, 433, 438, 478, 528, 549, 587, 602, 603, 640, 644, 646, 676, 691, 701, 702, 714, 730, 740, 761, 772, 773, 816, 825, 961, 961, 1004], "permittivity_that_each_adds": [0.0, 0.02, 0.08, 0.5, 0.61, 0.09, 0.06, 0.22, 0.08, 0.0, 0.0, 0.05, 0.0, 0.02, 0.01, 0.0, 0.2, 0.09, 0.0, 0.21, 0.09, 0.0, 0.14, 0.11, 0.05, 0.06, 0.0, 0.0, 0.0, 0.0, 0.01, 0.26, 0.11, 0.01, 0.04, 0.01, 0.0, 0.0, 0.18, 0.04, 0.07, 0.3, 0.06, 0.09, 0.02, 0.01, 0.04, 0.01, 0.01, 0.06, 0.07, 0.01], "other_optical_frequencies_cm-1": [55, 134, 160, 179, 216, 280, 326, 363, 367, 487, 631, 670, 699, 720, 759, 838, 960], "highest_polar_longitudinal_frequency_cm-1": 1013}, "ground_state": {"method": "r²SCAN", "program": "dft", "energy_above_hull_meV_per_atom": 110, "magnetic_order": "none"}, "notes_on_the_results": {"notes": ["Of the 4.08 that the ions add to the mean permittivity, 0.61 comes from the vibration at 131 cm⁻¹ (kinetic energy 62% Sn, 21% O and 17% Al) and 0.50 from that at 129 cm⁻¹ (52% Sn, 29% O and 20% Al). The polar vibrations' mean frequency, weighted by what each adds and taken over inverse squares, is 196 cm⁻¹.", "The lowest optical vibration's kinetic energy is 34% Sn, 33% Al and 33% O, and the highest one's 69% O and 31% Al."]}, "run_times": {"this_property": ["r²SCAN DFPT Γ-point phonons, permittivity and Born charges with their ground state (24 atoms, 32 k-points, further k-points of its own for the field's response): 62 s on 16 vCPUs (AMD EPYC)."]}}